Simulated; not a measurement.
{"formula": "BaNdInO4", "space_group": "P2_1/c", "property": "orbital make-up of the electronic states", "method": {"name": "r²SCAN, with Löwdin's projections of the states", "program": "our DFT code", "known_error": "In our tests on 61 crystals, our DFT code and VASP agreed within 0.05 eV on a centre and 1 point on a share nine times in ten, but another choice of orbitals often changes a share by 10 to 60% of itself, and typically moves a centre by 0.1 eV, or by 0.3 for an early metal's d and 0.7 for a metal's p."}, "notes": ["Our DFT code projects the states on free atoms' orbitals, made orthogonal by Löwdin's method, and our own script averages over energy, so counts and shares are approximate.", "A shell's centre is the mean energy of the middle 80% of its filled states, over all its element's atoms, and its marks are the means around their 10% and 90% points. Its count includes its share of the bonds, so a formally empty shell has one too.", "What a shell has below the lowest energy that is counted, as in the 2s bands of N, O and F, is left out, so its count can be short.", "Energies are from the valence-band top, and states are counted down to −12 eV, or −17 for Ba 5p and In 5s. A shell may have gaps between its marks, so its centre is a mean and needn't be a level. Weight in a distant band can pull a mark far out, and the centre too.", "The shares of the highest filled and the lowest empty state are means over any states that are degenerate with them. Those within 0.3 eV can differ, since a flatter band nearby can outweigh that state.", "The empty d shell of Ba is projected on for the shares, and not for the counts.", "The d shells of Ba and Nd are wide enough to take in part of the neighbours' states, so their weight in the filled states can be too high.", "These states are calculated without spin–orbit coupling, which would split Ba 5p and In 5p.", "The remaining notes are on the crystal's structure and ground state.", "Nd is calculated as trivalent, with its 4f electrons held in the core, so their moment and levels are left out. Its PAW file is pslibrary's, regenerated with an added f projector that was set by agreement with VASP.", "The gap in r²SCAN is usually too narrow, but the 4f levels that are left out, above all Pr's and Tb's, can really lie inside a wide gap, and make the real one narrower still."], "caution": "Some of these results are doubtful; see the notes after them.", "values": {"filled_shells": {"Ba 5p": {"electrons_per_atom": 5.9, "centre_eV": -10.76, "lower_mark_eV": -11.0, "upper_mark_eV": -10.2}, "Nd 5d": {"electrons_per_atom": 1.3, "centre_eV": -2.11, "lower_mark_eV": -3.7, "upper_mark_eV": -1.0}, "In 5s": {"electrons_per_atom": 0.5, "centre_eV": -4.8, "lower_mark_eV": -7.3, "upper_mark_eV": -2.8}, "In 5p": {"electrons_per_atom": 0.8, "centre_eV": -2.74, "lower_mark_eV": -5.9, "upper_mark_eV": -1.3}, "O 2p": {"electrons_per_atom": 5.0, "centre_eV": -1.44, "lower_mark_eV": -3.3, "upper_mark_eV": -0.4}}, "shares_within_0.3_eV_of_the_valence_band_top_percent": {"O 2p": 92, "Ba 5d": 1, "Nd 5d": 1, "the rest": 5}, "shares_within_0.3_eV_of_the_conduction_band_bottom_percent": {"In 5s": 26, "O 2p": 8, "Nd 5d": 2, "Ba 5d": 2, "In 5p": 1, "the rest": 61}, "shares_of_the_highest_filled_state_percent": {"O 2p": 92, "Nd 5d": 1, "the rest": 7}, "shares_of_the_lowest_empty_state_percent": {"In 5s": 25, "O 2p": 6, "Ba 5d": 2, "Nd 5d": 2, "the rest": 66}}, "structure": {"cell": {"a": 9.132, "b": 6.081, "c": 8.291, "beta": 103.38}, "sites": [["Ba", "4e", 0.1465, 0.2486, 0.0288], ["Nd", "4e", 0.4525, 0.7475, 0.6068], ["In", "4e", 0.1678, 0.7443, 0.2938], ["O", "4e", 0.0141, 0.0137, 0.2273], ["O", "4e", 0.1819, 0.6928, 0.0475], ["O", "4e", 0.3492, 0.0075, 0.8753], ["O", "4e", 0.3865, 0.5471, 0.831]], "relaxed_in": "r²SCAN", "starting_structure": "a measured one from the Crystallography Open Database"}, "ground_state": {"method": "r²SCAN", "program": "our DFT code", "energy_above_hull_meV_per_atom": 0, "magnetic_order_without_4f_moments": "none"}, "notes_on_the_results": {"notes": ["The highest energy at which Ba 5p holds most of the states is −10.54 eV, and the next band begins 4.55 eV above that.", "The rest of the states lies in shells that aren't named, such as most elements' outer s, or in no orbital, as between the atoms. At the conduction-band bottom it is so large that the named shells are a poor description. Most metals' empty p shells aren't projected on, so their neighbours' counts and shares take in part of that weight."]}, "run_times": {"this_property": ["Our DFT code, r²SCAN single point with density of states, 2 runs (28 atoms, 36 k-points, 441-point k-mesh for the density of states): 66 to 81 s each on 16 vCPUs (AMD EPYC).", "Of these, the runs added for the analysis of the shells (methods run: r²SCAN) used 18 vCPU-minutes.", "Of these, the runs added for the analysis of the band edges (methods run: r²SCAN) used 22 vCPU-minutes.", "A calculation may also rest on runs that weren't added for it."]}}